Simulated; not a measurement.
{"formula": "GdIr2", "space_group": "Fd-3m", "property": "relaxed structure and ground state", "method": {"name": "r²SCANh", "program": "dft", "in_general": "The crystal is relaxed with density functional theory in a plane-wave PAW code, using r²SCANh, a hybrid of r²SCAN with a tenth of exact exchange, with spin. DFT starts from a learned potential's guess (PET-MAD or PET-OMat) where that lies near the starting structure, and from the starting structure too where the guess goes far. A few collinear magnetic orders are tried wherever a moment survives, and the relaxation keeps the starting symmetry unless such an order lowers it. All this is at 0 K, for perfectly ordered crystals, without zero-point energy, spin–orbit coupling, a Hubbard U or long-range dispersion forces. Here r²SCAN relaxes each crystal first and searches its magnetic orders. r²SCANh then relaxes it again on a coarser k-mesh, and its energy is corrected to the usual mesh by the change that r²SCAN shows between the two. That leaves an error of about 2 meV per atom in an insulator, and up to 20 in a metal. Where both functionals give a crystal no moments and a gap of over 0.15 eV, and r²SCAN shows that the coarser mesh displaces its structure, that is corrected in the same way."}, "notes": ["r²SCANh began from r²SCAN's result, and ran on a coarser k-mesh. Its energy is corrected to the usual mesh by the change that r²SCAN shows between the two, which in a metal leaves it uncertain by 5 to 20 meV per atom."], "values": {"volume_Å3_per_atom": 17.95, "density_g_per_cm3": 16.71, "formation_energy_eV_per_atom": -0.844, "band_gap_eV": 0.0, "magnetic_order": "ferromagnetic", "net_spin_moment_μB_per_formula_unit": 7.11, "largest_atomic_spin_moment_μB": 7.16}, "structure": {"origin_choice": 2, "cell": {"a": 7.552}, "sites": [["Gd", "8a", 0.125, 0.125, 0.125], ["Ir", "16d", 0.5, 0.5, 0.5]], "relaxed_in": "r²SCANh", "starting_structure": "a measured one from the Crystallography Open Database", "before_relaxation": {"space_group": "Fd-3m", "origin_choice": 2, "cell": {"a": 7.55}, "sites": [["Gd", "8a", 0.125, 0.125, 0.125], ["Ir", "16d", 0.5, 0.5, 0.5]]}}, "measured": ["Measured at an unlisted temperature: a = 7.550 Å (Compton and Matthias, Acta Crystallographica 12, 651, 1959; COD 2310173). The relaxed volume is 0.1% larger."], "notes_on_the_results": {"notes": ["Relaxed GdIr₂: space group Fd-3m, 6 atoms in the primitive cell, 17.95 Å³ per atom, 16.71 g/cm³", "Neighbours: Gd has 12 Ir at 3.13 Å and 4 Gd at 3.27 Å. Ir has 6 Ir at 2.67 Å and 6 Gd at 3.13 Å [icosahedron].", "Formation energy: −0.844 eV per atom, from ferromagnetic hcp Gd (space group P6_3/mmc) and fcc Ir (space group Fm-3m).", "Magnetism: undecided, since r²SCANh can't rank its best parallel and opposed orders. The results here are for the one that is ferromagnetic, with a net moment of 7.11 μB per formula unit (μ₀M = 1.540 T). The moments within atomic spheres, whose radii are about 0.4 of each atom's shortest bond and so grow with it, are Gd 7.16, Ir −0.13 μB. r²SCAN searched the magnetic orders from six collinear starts, and its best with opposed spins was then relaxed in r²SCANh too. In r²SCANh that lies 28 meV per Gd above parallel spins, give or take 60 on these k-meshes, which is too little to rank them. In r²SCAN itself, the best order with opposed spins lies 18.3 meV per Gd above parallel spins.", "r²SCAN had relaxed the crystal to 18.04 Å³ per atom.", "Band gap (r²SCANh): none, so it is a metal."]}, "run_times": {"this_calculation": ["r²SCAN single point, 12 runs (spin-polarised): from 5 s (6 atoms, 128 k-points) to 47 s (12 atoms, 256 k-points, light settings) on 4 vCPUs (AMD EPYC), summing to 3.8 min.", "r²SCAN single point, 4 runs (spin-polarised): from 13 s (12 atoms, 216 k-points, light settings) to 85 s (24 atoms, 108 k-points, light settings) on 16 vCPUs, summing to 2.1 min.", "r²SCAN relaxation (6 atoms, 7×7×7 k-mesh, spin-polarised, 4 steps): 15 s on 4 vCPUs (AMD EPYC).", "r²SCANh single point, 4 runs (spin-polarised): from 24 s (6 atoms, 128 k-points) to 2.7 min (12 atoms, 64 k-points) on 16 vCPUs, summing to 5.8 min.", "PBEsol+U single point, 4 runs (spin-polarised): from 5 s (6 atoms, 3×3×3 k-mesh) to 11 s (12 atoms, 16 k-points) on 4 vCPUs, summing to 32 s.", "PBEsol+U search for the lowest filling of the orbitals, 2 runs (spin-polarised, light settings): 3 s (6 atoms, 3×3×3 k-mesh) and 19 s (12 atoms, 16 k-points) on 4 vCPUs.", "r²SCANh relaxation, 2 runs (spin-polarised, 4 steps): 80 s (6 atoms, 128 k-points) and 6.8 min (12 atoms, 64 k-points) on 16 vCPUs (AMD EPYC).", "Together these used 4.6 vCPU-hours."]}}